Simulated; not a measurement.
{"material": "amorphous SiO₂ on Ga₂AsSb", "family": "amorphous insulators on silicon, germanium and other cubic channels", "design": {"channel": "Ga2AsSb", "host": "Si", "guest": null, "share": 0.1, "nitrogen": 0}, "what": "one periodic stack of amorphous SiO₂ and Ga₂AsSb(001), with two interfaces", "formula": "Ga48As20O118Sb20Si53", "method": "A stack is periodic, with two abrupt interfaces on Ga₂AsSb(001), and has no native oxide, interlayer, hydrogen or fixed charge. Both of the channel's faces end in Ga. The insulator has just enough extra anions to take the electrons of the faces' cut bonds. The channel is an unstrained, ordered cell of eight atoms, and not a random alloy. The insulator was melted and quenched between the faces by the learned potential PET-MAD, with every mass set to 25 u, under restraints that keep the channel whole, its back bonds free of anions, the anions apart and the film unpolarised. Then r²SCAN relaxed it for up to about eight steps at one k-point, with the channel's inner planes held, and lined up the two sides by the potentials at their atoms. The insulator's edges are medians over 6 cells of the glass alone, which PET-MAD quenched and r²SCAN relaxed. They are from PBE0 with 1/ε∞ of exact exchange, in one snapshot of PET-MAD's zero-point and 300 K vibrations. The channel's edges are HSE06's at r²SCAN's lattice, with the valence edge raised as spin–orbit coupling raises r²SCAN's. The code is our DFT code, but for the channel's lattice and spin–orbit shift and the glass's ε∞, which are VASP's.", "check_against_measurements": {"summary": "This method failed its check, against internal photoemission from one group on 12 channels and photoemission from seven groups on silicon. Between channels, a change in the insulator's conduction edge over the channel's valence edge was 0.68 eV off (root mean square), where 0.5 was allowed and predicting no change gives 0.70. A change of insulator was 0.69 eV off for electrons, against 0.64, and 0.87 for holes, against 0.92. Without silica, both were about twice as far off as predicting no change. Against internal photoemission, the conduction edges of insulators other than silica lay 0.5 eV too low on silicon, on average, and 0.5 eV too high on germanium. Barriers for holes were 0.7 eV too high on average, and Al₂O₃'s and HfO₂'s on silicon 0.9 to 2.3 eV too high. Nine of the alloy channels weren't compared, SiGe among them. The channel's gap, which the barrier for electrons subtracts, is unchecked, as are the density, the permittivity and the bonds.", "properties": {}}, "caveats": ["The potential feels no long-range field, and it sets where the ions near the interface end up, and so the interface's dipole. Melting eight pairs again in r²SCAN moved their mean barriers by up to 0.7 eV, and the standard errors leave that out.", "A stack has a gap if r²SCAN gives it over 0.3 eV at its one k-point. The others are averaged in, and the mean is unsound if they are the majority.", "By our own rule, a cell is partly crystallised if its cations' strongest Bragg peak is over half a perfect crystal's. Glassy ones have 0.15 to 0.4 of it, and some lie between.", "The hybrid's gaps of these glasses can miss those of real films by about 2 eV either way. Silica's is 9.9 eV against a measured 8.9 (Afanas'ev and Stesmans, 2000)."], "this_stack": {"electron_barrier_ev": 4.472, "hole_barrier_ev": 4.953, "r2scan_gap_at_one_k_point_ev": 1.27}, "mean_of_all_stacks": {"electron_barrier_ev": 3.805, "hole_barrier_ev": 5.62, "percent_with_a_gap": 80.0}, "partly_crystallised": false, "strongest_bragg_peak_of_the_cations": 0.16, "mean_atom_of_the_channel_faces": {"bonds_to_insulator_anions": 1.812, "bonds_to_insulator_cations": 0.0, "bonds_along_the_face": 0.0, "share_with_under_four_bonds": 0.25}, "largest_force_left_ev_angstrom": 0.064, "quench_ps": 13.8, "structure_from_learned_potential": {"lattice_angstrom": [[11.814, 0.0, 0.0], [0.0, 11.814, 0.0], [0.0, 0.0, 33.478]], "sites_fractional": [["Ga", 0.0237, 0.9449, 0.4467], ["Ga", 0.2295, 0.3019, 0.4514], ["Ga", 0.0455, 0.5334, 0.4294], ["Ga", 0.2302, 0.7295, 0.4471], ["Ga", 0.5349, 0.0374, 0.4258], ["Ga", 0.7244, 0.236, 0.4296], ["Ga", 0.5419, 0.5073, 0.4398], ["Ga", 0.7491, 0.7679, 0.4322], ["As", 0.1235, 0.3741, 0.3936], ["Sb", 0.354, 0.1421, 0.404], ["As", 0.1379, 0.8599, 0.3953], ["Sb", 0.3815, 0.6231, 0.4021], ["As", 0.6204, 0.3735, 0.3903], ["Sb", 0.8955, 0.1136, 0.4041], ["As", 0.6256, 0.8814, 0.3907], ["Sb", 0.87, 0.6197, 0.3954], ["Ga", 0.0031, 0.2421, 0.3534], ["Ga", 0.242, 0.0034, 0.3546], ["Ga", 0.0088, 0.7486, 0.3523], ["Ga", 0.2485, 0.5061, 0.3537], ["Ga", 0.4969, 0.2442, 0.3528], ["Ga", 0.7554, 0.0108, 0.3532], ["Ga", 0.5033, 0.7456, 0.3531], ["Ga", 0.7372, 0.4972, 0.3502], ["As", 0.125, 0.125, 0.3088], ["Sb", 0.375, 0.375, 0.3088], ["As", 0.125, 0.625, 0.3088], ["Sb", 0.375, 0.875, 0.3088], ["As", 0.625, 0.125, 0.3088], ["Sb", 0.875, 0.375, 0.3088], ["As", 0.625, 0.625, 0.3088], ["Sb", 0.875, 0.875, 0.3088], ["Ga", 0.0087, 0.0, 0.2647], ["Ga", 0.2413, 0.25, 0.2647], ["Ga", 0.0087, 0.5, 0.2647], ["Ga", 0.2413, 0.75, 0.2647], ["Ga", 0.5087, 0.0, 0.2647], ["Ga", 0.7413, 0.25, 0.2647], ["Ga", 0.5087, 0.5, 0.2647], ["Ga", 0.7413, 0.75, 0.2647], ["As", 0.125, 0.375, 0.2205], ["Sb", 0.375, 0.125, 0.2205], ["As", 0.125, 0.875, 0.2205], ["Sb", 0.375, 0.625, 0.2205], ["As", 0.625, 0.375, 0.2205], ["Sb", 0.875, 0.125, 0.2205], ["As", 0.625, 0.875, 0.2205], ["Sb", 0.875, 0.625, 0.2205], ["Ga", 0.0087, 0.25, 0.1764], ["Ga", 0.2413, 0.0, 0.1764], ["Ga", 0.0087, 0.75, 0.1764], ["Ga", 0.2413, 0.5, 0.1764], ["Ga", 0.5087, 0.25, 0.1764], ["Ga", 0.7413, 0.0, 0.1764], ["Ga", 0.5087, 0.75, 0.1764], ["Ga", 0.7413, 0.5, 0.1764], ["As", 0.125, 0.125, 0.1323], ["Sb", 0.375, 0.375, 0.1323], ["As", 0.125, 0.625, 0.1323], ["Sb", 0.375, 0.875, 0.1323], ["As", 0.625, 0.125, 0.1323], ["Sb", 0.875, 0.375, 0.1323], ["As", 0.625, 0.625, 0.1323], ["Sb", 0.875, 0.875, 0.1323], ["Ga", 0.0024, 0.0099, 0.0898], ["Ga", 0.2506, 0.2387, 0.0887], ["Ga", 0.0187, 0.4941, 0.0908], ["Ga", 0.2487, 0.7424, 0.0891], ["Ga", 0.5105, 0.9995, 0.0856], ["Ga", 0.7473, 0.2402, 0.0862], ["Ga", 0.5082, 0.5037, 0.0871], ["Ga", 0.748, 0.742, 0.0893], ["As", 0.1378, 0.3743, 0.0474], ["Sb", 0.3756, 0.1215, 0.0396], ["As", 0.1247, 0.8775, 0.0557], ["Sb", 0.3875, 0.6366, 0.0384], ["As", 0.6251, 0.3679, 0.0473], ["Sb", 0.8927, 0.1327, 0.0349], ["As", 0.6398, 0.8617, 0.0423], ["Sb", 0.8874, 0.6151, 0.0475], ["Ga", 0.0154, 0.3038, 0.9945], ["Ga", 0.2122, 0.9976, 0.0063], ["Ga", 0.029, 0.7488, 0.0122], ["Ga", 0.2997, 0.4528, 0.0093], ["Ga", 0.5003, 0.2685, 0.9981], ["Ga", 0.8106, 0.9355, 0.0079], ["Ga", 0.5598, 0.7203, 0.9928], ["Ga", 0.7356, 0.5031, 0.0089], ["O", 0.1501, 0.6947, 0.9838], ["Si", 0.3221, 0.5483, 0.888], ["O", 0.8963, 0.1589, 0.7376], ["O", 0.3622, 0.3268, 0.6791], ["O", 0.6291, 0.6418, 0.4549], ["Si", 0.4259, 0.3289, 0.8758], ["O", 0.3583, 0.5969, 0.5228], ["Si", 0.1821, 0.8689, 0.523], ["Si", 0.228, 0.8205, 0.7618], ["Si", 0.8589, 0.1919, 0.6221], ["Si", 0.5416, 0.6639, 0.8611], ["Si", 0.776, 0.2853, 0.5105], ["O", 0.2244, 0.5818, 0.9206], ["Si", 0.1893, 0.6086, 0.8103], ["Si", 0.9316, 0.8068, 0.9306], ["O", 0.5008, 0.1913, 0.8095], ["O", 0.5292, 0.6023, 0.5805], ["O", 0.1125, 0.6349, 0.4592], ["O", 0.5405, 0.8073, 0.7566], ["Si", 0.9241, 0.484, 0.6908], ["O", 0.6995, 0.1443, 0.7733], ["Si", 0.9466, 0.3782, 0.5665], ["Si", 0.4306, 0.4044, 0.6478], ["O", 0.8152, 0.5484, 0.7084], ["O", 0.8692, 0.1852, 0.5049], ["O", 0.7539, 0.3421, 0.4681], ["O", 0.9247, 0.3063, 0.6077], ["Si", 0.4846, 0.6275, 0.6858], ["O", 0.283, 0.2617, 0.803], ["Si", 0.163, 0.9034, 0.6755], ["Si", 0.545, 0.6731, 0.7675], ["O", 0.9138, 0.3465, 0.6936], ["O", 0.9383, 0.5266, 0.6464], ["O", 0.2319, 0.2154, 0.5675], ["O", 0.4421, 0.7454, 0.6669], ["O", 0.4079, 0.9396, 0.9041], ["O", 0.3595, 0.7478, 0.5801], ["Si", 0.1252, 0.2161, 0.5357], ["O", 0.6903, 0.5896, 0.5285], ["O", 0.8732, 0.6118, 0.8549], ["O", 0.1364, 0.0727, 0.7606], ["O", 0.5201, 0.6415, 0.8136], ["O", 0.0996, 0.2302, 0.7119], ["O", 0.6356, 0.9519, 0.9102], ["O", 0.523, 0.023, 0.7627], ["O", 0.942, 0.0995, 0.6437], ["O", 0.9452, 0.7087, 0.6057], ["Si", 0.6945, 0.0234, 0.8744], ["Si", 0.4785, 0.8762, 0.6606], ["O", 0.8162, 0.7583, 0.9112], ["Si", 0.4213, 0.2427, 0.7105], ["O", 0.3724, 0.3719, 0.6058], ["Si", 0.2885, 0.9178, 0.926], ["Si", 0.1242, 0.011, 0.8033], ["Si", 0.0569, 0.2688, 0.907], ["O", 0.8191, 0.9129, 0.6447], ["O", 0.0082, 0.1401, 0.9107], ["O", 0.5358, 0.1892, 0.6878], ["O", 0.1097, 0.781, 0.5518], ["O", 0.6501, 0.6013, 0.9819], ["Si", 0.3632, 0.4734, 0.501], ["O", 0.1916, 0.8274, 0.7149], ["Si", 0.8946, 0.5818, 0.6058], ["O", 0.0339, 0.5174, 0.7175], ["Si", 0.0255, 0.4864, 0.7647], ["O", 0.445, 0.3843, 0.831], ["O", 0.423, 0.9253, 0.6196], ["Si", 0.4597, 0.914, 0.7467], ["O", 0.8897, 0.8577, 0.458], ["O", 0.9516, 0.357, 0.901], ["O", 0.6622, 0.6167, 0.8775], ["O", 0.8298, 0.5391, 0.9249], ["Si", 0.6453, 0.2442, 0.9203], ["O", 0.9088, 0.8268, 0.9799], ["Si", 0.6495, 0.5371, 0.5716], ["O", 0.2775, 0.5696, 0.8434], ["Si", 0.723, 0.6466, 0.7123], ["O", 0.237, 0.7939, 0.915], ["Si", 0.7951, 0.0722, 0.7491], ["Si", 0.8439, 0.8568, 0.5041], ["O", 0.1397, 0.2716, 0.8682], ["O", 0.1906, 0.0354, 0.684], ["O", 0.2893, 0.4438, 0.4612], ["O", 0.7387, 0.3415, 0.9271], ["O", 0.8283, 0.1263, 0.5803], ["O", 0.91, 0.7996, 0.8173], ["O", 0.8977, 0.7726, 0.5357], ["Si", 0.9871, 0.7964, 0.572], ["O", 0.6342, 0.1237, 0.4498], ["O", 0.1923, 0.0082, 0.9116], ["O", 0.9787, 0.928, 0.9167], ["O", 0.5663, 0.3744, 0.6513], ["O", 0.7196, 0.7974, 0.4922], ["Si", 0.8566, 0.4064, 0.9312], ["O", 0.8465, 0.9801, 0.5228], ["O", 0.9775, 0.9225, 0.5918], ["O", 0.4612, 0.6149, 0.7341], ["Si", 0.5257, 0.869, 0.9089], ["O", 0.9643, 0.5119, 0.5726], ["O", 0.3061, 0.9215, 0.9735], ["O", 0.3216, 0.1578, 0.7247], ["O", 0.3006, 0.3952, 0.5335], ["O", 0.0282, 0.7122, 0.9223], ["O", 0.8332, 0.9714, 0.7786], ["Si", 0.9003, 0.0964, 0.5402], ["Si", 0.6115, 0.2428, 0.6504], ["O", 0.1088, 0.297, 0.951], ["O", 0.3418, 0.8927, 0.7689], ["O", 0.3468, 0.4184, 0.899], ["Si", 0.3377, 0.3032, 0.5658], ["O", 0.615, 0.4047, 0.5713], ["O", 0.3518, 0.2122, 0.8741], ["O", 0.1456, 0.4965, 0.7871], ["O", 0.6742, 0.6364, 0.7575], ["Si", 0.5792, 0.2724, 0.5639], ["O", 0.222, 0.8578, 0.6344], ["Si", 0.0664, 0.0291, 0.9297], ["O", 0.9845, 0.354, 0.7666], ["Si", 0.6348, 0.686, 0.5012], ["Si", 0.4384, 0.6714, 0.5521], ["O", 0.7671, 0.7753, 0.704], ["O", 0.6211, 0.6207, 0.6808], ["O", 0.9414, 0.5831, 0.7835], ["O", 0.0907, 0.9417, 0.4964], ["Si", 0.3128, 0.8682, 0.5974], ["O", 0.0361, 0.1142, 0.5469], ["Si", 0.9435, 0.9618, 0.6371], ["O", 0.1691, 0.2127, 0.4898], ["O", 0.0276, 0.9005, 0.6682], ["O", 0.243, 0.6917, 0.7767], ["O", 0.1422, 0.8781, 0.7934], ["O", 0.6651, 0.2278, 0.5305], ["O", 0.2667, 0.8077, 0.4919], ["O", 0.6145, 0.0249, 0.8354], ["O", 0.4508, 0.3182, 0.7502], ["O", 0.0822, 0.0379, 0.9779], ["O", 0.2593, 0.9329, 0.5582], ["Si", 0.8889, 0.935, 0.8205], ["O", 0.0841, 0.6689, 0.8333], ["O", 0.7486, 0.2205, 0.6507], ["Si", 0.1614, 0.6962, 0.9355], ["O", 0.8112, 0.967, 0.8588], ["O", 0.5215, 0.7921, 0.948], ["O", 0.4317, 0.9389, 0.7002], ["O", 0.831, 0.3754, 0.5408], ["O", 0.7089, 0.1482, 0.8937], ["O", 0.8928, 0.3958, 0.9786], ["O", 0.5402, 0.7985, 0.8676], ["O", 0.4432, 0.6117, 0.8892], ["O", 0.5958, 0.2009, 0.9626], ["O", 0.5229, 0.7397, 0.5209], ["O", 0.208, 0.0749, 0.834], ["O", 0.5452, 0.3049, 0.8958], ["O", 0.58, 0.2007, 0.6055], ["Si", 0.791, 0.632, 0.8921], ["Si", 0.2414, 0.2036, 0.8452], ["Si", 0.5871, 0.0961, 0.7957], ["O", 0.4171, 0.5343, 0.6602], ["Si", 0.7357, 0.8941, 0.6819], ["Si", 0.9509, 0.6692, 0.8214], ["O", 0.7451, 0.0044, 0.7107], ["O", 0.6135, 0.889, 0.6607], ["O", 0.4954, 0.4561, 0.4886], ["O", 0.0018, 0.0118, 0.8246], ["Si", 0.1878, 0.1267, 0.7201], ["O", 0.3924, 0.3673, 0.9815], ["Si", 0.4173, 0.2924, 0.7961], ["O", 0.0549, 0.333, 0.5425], ["O", 0.757, 0.5675, 0.6007], ["O", 0.4525, 0.2488, 0.5478], ["Si", 0.9743, 0.2685, 0.7279]]}, "structure_after_r2scan": {"lattice_angstrom": [[11.814, 0.0, 0.0], [0.0, 11.814, 0.0], [0.0, 0.0, 33.478]], "sites_fractional": [["Ga", 0.0113, 0.9462, 0.4462], ["Ga", 0.2202, 0.2999, 0.4502], ["Ga", 0.0406, 0.5316, 0.4288], ["Ga", 0.2237, 0.7334, 0.4467], ["Ga", 0.5322, 0.0376, 0.4265], ["Ga", 0.7214, 0.242, 0.4289], ["Ga", 0.5317, 0.505, 0.4399], ["Ga", 0.7397, 0.7682, 0.4317], ["As", 0.1197, 0.3751, 0.3921], ["Sb", 0.351, 0.1417, 0.4053], ["As", 0.1312, 0.8624, 0.3953], ["Sb", 0.3759, 0.6252, 0.4026], ["As", 0.6147, 0.3758, 0.3896], ["Sb", 0.8922, 0.1177, 0.4048], ["As", 0.6206, 0.8828, 0.3899], ["Sb", 0.8641, 0.6198, 0.3966], ["Ga", 0.0017, 0.2406, 0.3528], ["Ga", 0.2404, 0.003, 0.3549], ["Ga", 0.0057, 0.7461, 0.3527], ["Ga", 0.2474, 0.5062, 0.3536], ["Ga", 0.4943, 0.2417, 0.3529], ["Ga", 0.7549, 0.0108, 0.3535], ["Ga", 0.5009, 0.7435, 0.3528], ["Ga", 0.7364, 0.4971, 0.3502], ["As", 0.125, 0.125, 0.3088], ["Sb", 0.375, 0.375, 0.3088], ["As", 0.125, 0.625, 0.3088], ["Sb", 0.375, 0.875, 0.3088], ["As", 0.625, 0.125, 0.3088], ["Sb", 0.875, 0.375, 0.3088], ["As", 0.625, 0.625, 0.3088], ["Sb", 0.875, 0.875, 0.3088], ["Ga", 0.0087, 0.0, 0.2647], ["Ga", 0.2413, 0.25, 0.2647], ["Ga", 0.0087, 0.5, 0.2647], ["Ga", 0.2413, 0.75, 0.2647], ["Ga", 0.5087, 0.0, 0.2647], ["Ga", 0.7413, 0.25, 0.2647], ["Ga", 0.5087, 0.5, 0.2647], ["Ga", 0.7413, 0.75, 0.2647], ["As", 0.125, 0.375, 0.2205], ["Sb", 0.375, 0.125, 0.2205], ["As", 0.125, 0.875, 0.2205], ["Sb", 0.375, 0.625, 0.2205], ["As", 0.625, 0.375, 0.2205], ["Sb", 0.875, 0.125, 0.2205], ["As", 0.625, 0.875, 0.2205], ["Sb", 0.875, 0.625, 0.2205], ["Ga", 0.0087, 0.25, 0.1764], ["Ga", 0.2413, 0.0, 0.1764], ["Ga", 0.0087, 0.75, 0.1764], ["Ga", 0.2413, 0.5, 0.1764], ["Ga", 0.5087, 0.25, 0.1764], ["Ga", 0.7413, 0.0, 0.1764], ["Ga", 0.5087, 0.75, 0.1764], ["Ga", 0.7413, 0.5, 0.1764], ["As", 0.125, 0.125, 0.1323], ["Sb", 0.375, 0.375, 0.1323], ["As", 0.125, 0.625, 0.1323], ["Sb", 0.375, 0.875, 0.1323], ["As", 0.625, 0.125, 0.1323], ["Sb", 0.875, 0.375, 0.1323], ["As", 0.625, 0.625, 0.1323], ["Sb", 0.875, 0.875, 0.1323], ["Ga", 0.0005, 0.0121, 0.0899], ["Ga", 0.2483, 0.2402, 0.0884], ["Ga", 0.0165, 0.4961, 0.0907], ["Ga", 0.2488, 0.7427, 0.0892], ["Ga", 0.5084, 0.0004, 0.0855], ["Ga", 0.7447, 0.2417, 0.0858], ["Ga", 0.508, 0.5038, 0.0864], ["Ga", 0.7466, 0.743, 0.0891], ["As", 0.1333, 0.3757, 0.0469], ["Sb", 0.3699, 0.1193, 0.0392], ["As", 0.1222, 0.8777, 0.0565], ["Sb", 0.3864, 0.6376, 0.0379], ["As", 0.6223, 0.367, 0.0455], ["Sb", 0.8891, 0.1343, 0.0347], ["As", 0.6351, 0.8616, 0.0419], ["Sb", 0.8835, 0.615, 0.0471], ["Ga", 0.0067, 0.3061, 0.9945], ["Ga", 0.2056, 0.9956, 0.0061], ["Ga", 0.0228, 0.7515, 0.0135], ["Ga", 0.2952, 0.4553, 0.0098], ["Ga", 0.4914, 0.266, 0.9979], ["Ga", 0.8053, 0.9374, 0.0094], ["Ga", 0.5574, 0.7196, 0.9918], ["Ga", 0.7366, 0.5006, 0.0072], ["O", 0.1422, 0.699, 0.9839], ["Si", 0.308, 0.5499, 0.8877], ["O", 0.8817, 0.156, 0.7366], ["O", 0.3455, 0.3259, 0.6794], ["O", 0.6171, 0.6415, 0.4545], ["Si", 0.4137, 0.3319, 0.8756], ["O", 0.343, 0.5981, 0.5213], ["Si", 0.1663, 0.8669, 0.5231], ["Si", 0.2106, 0.8176, 0.7615], ["Si", 0.8419, 0.1892, 0.6217], ["Si", 0.5264, 0.6677, 0.8602], ["Si", 0.7571, 0.2852, 0.5106], ["O", 0.212, 0.5834, 0.9207], ["Si", 0.1728, 0.6061, 0.8102], ["Si", 0.9187, 0.8041, 0.9319], ["O", 0.4948, 0.196, 0.8107], ["O", 0.5105, 0.6019, 0.5798], ["O", 0.1058, 0.6383, 0.4566], ["O", 0.5275, 0.8131, 0.7562], ["Si", 0.904, 0.482, 0.6911], ["O", 0.6826, 0.141, 0.77], ["Si", 0.9286, 0.3755, 0.5672], ["Si", 0.4122, 0.4032, 0.6477], ["O", 0.7932, 0.5414, 0.7096], ["O", 0.85, 0.1854, 0.504], ["O", 0.7383, 0.3467, 0.4689], ["O", 0.9103, 0.3032, 0.6085], ["Si", 0.4653, 0.6277, 0.6853], ["O", 0.2725, 0.2572, 0.8031], ["Si", 0.1444, 0.9003, 0.6755], ["Si", 0.5272, 0.6783, 0.7669], ["O", 0.8968, 0.3443, 0.6933], ["O", 0.916, 0.5294, 0.6473], ["O", 0.2126, 0.2168, 0.5666], ["O", 0.4248, 0.7449, 0.6655], ["O", 0.3952, 0.938, 0.9035], ["O", 0.3432, 0.7486, 0.5792], ["Si", 0.1071, 0.217, 0.5344], ["O", 0.6738, 0.5896, 0.5283], ["O", 0.8592, 0.6141, 0.8554], ["O", 0.1226, 0.0726, 0.7611], ["O", 0.5014, 0.6467, 0.8129], ["O", 0.0834, 0.2292, 0.7119], ["O", 0.6222, 0.9561, 0.9088], ["O", 0.4973, 0.0292, 0.7626], ["O", 0.9231, 0.0948, 0.6431], ["O", 0.9248, 0.7072, 0.6043], ["Si", 0.6806, 0.0247, 0.8725], ["Si", 0.4614, 0.8759, 0.66], ["O", 0.8022, 0.7554, 0.913], ["Si", 0.405, 0.2403, 0.7102], ["O", 0.3532, 0.3705, 0.6059], ["Si", 0.2759, 0.9172, 0.9254], ["Si", 0.1117, 0.0099, 0.8036], ["Si", 0.043, 0.2649, 0.9068], ["O", 0.8016, 0.9073, 0.6427], ["O", 0.9945, 0.1365, 0.9115], ["O", 0.5186, 0.1873, 0.6869], ["O", 0.0949, 0.7769, 0.5517], ["O", 0.6484, 0.6012, 0.9818], ["Si", 0.3488, 0.4739, 0.5002], ["O", 0.1722, 0.824, 0.7149], ["Si", 0.8744, 0.5805, 0.6058], ["O", 0.0135, 0.5167, 0.7177], ["Si", 0.007, 0.4852, 0.765], ["O", 0.4296, 0.3864, 0.8304], ["O", 0.4053, 0.9259, 0.6193], ["Si", 0.442, 0.9162, 0.7462], ["O", 0.8753, 0.8599, 0.4571], ["O", 0.9364, 0.3518, 0.9002], ["O", 0.6471, 0.6192, 0.876], ["O", 0.809, 0.5324, 0.9229], ["Si", 0.6297, 0.2429, 0.9192], ["O", 0.8983, 0.8277, 0.981], ["Si", 0.6304, 0.536, 0.571], ["O", 0.2613, 0.5668, 0.8431], ["Si", 0.7037, 0.6425, 0.7117], ["O", 0.2193, 0.7958, 0.9138], ["Si", 0.7812, 0.0686, 0.7478], ["Si", 0.8294, 0.8578, 0.5031], ["O", 0.1265, 0.2663, 0.8681], ["O", 0.1709, 0.0323, 0.6844], ["O", 0.2748, 0.4435, 0.4606], ["O", 0.7281, 0.3311, 0.931], ["O", 0.8112, 0.1268, 0.5794], ["O", 0.8969, 0.8005, 0.8169], ["O", 0.8842, 0.7721, 0.5339], ["Si", 0.9712, 0.7937, 0.571], ["O", 0.638, 0.1223, 0.4473], ["O", 0.1813, 0.0103, 0.9117], ["O", 0.969, 0.9233, 0.917], ["O", 0.5481, 0.373, 0.6506], ["O", 0.7053, 0.798, 0.4916], ["Si", 0.8428, 0.4023, 0.9307], ["O", 0.8291, 0.9799, 0.5226], ["O", 0.9625, 0.9199, 0.5909], ["O", 0.4414, 0.6221, 0.7337], ["Si", 0.5147, 0.8706, 0.9084], ["O", 0.9455, 0.509, 0.5735], ["O", 0.2965, 0.9189, 0.9727], ["O", 0.3046, 0.1559, 0.7237], ["O", 0.2864, 0.3966, 0.5331], ["O", 0.0134, 0.7073, 0.9239], ["O", 0.8199, 0.9715, 0.7786], ["Si", 0.8827, 0.097, 0.5391], ["Si", 0.594, 0.2417, 0.6497], ["O", 0.096, 0.2972, 0.9501], ["O", 0.3252, 0.8885, 0.7681], ["O", 0.335, 0.4208, 0.899], ["Si", 0.3193, 0.3034, 0.5655], ["O", 0.5942, 0.4039, 0.5705], ["O", 0.3413, 0.2137, 0.8743], ["O", 0.1276, 0.4945, 0.787], ["O", 0.6548, 0.6378, 0.757], ["Si", 0.56, 0.271, 0.5632], ["O", 0.2055, 0.8554, 0.6347], ["Si", 0.0549, 0.026, 0.9302], ["O", 0.9663, 0.3524, 0.7665], ["Si", 0.6206, 0.6867, 0.5005], ["Si", 0.422, 0.6726, 0.551], ["O", 0.7506, 0.7692, 0.7019], ["O", 0.6015, 0.6166, 0.6805], ["O", 0.9247, 0.583, 0.7839], ["O", 0.0735, 0.9376, 0.4966], ["Si", 0.2952, 0.8676, 0.5974], ["O", 0.0185, 0.1142, 0.5453], ["Si", 0.9261, 0.9574, 0.6361], ["O", 0.152, 0.215, 0.4886], ["O", 0.0091, 0.8965, 0.6677], ["O", 0.2256, 0.6889, 0.7764], ["O", 0.127, 0.877, 0.7934], ["O", 0.6449, 0.2269, 0.5294], ["O", 0.2546, 0.8096, 0.4925], ["O", 0.6041, 0.0211, 0.8326], ["O", 0.4368, 0.3142, 0.75], ["O", 0.0725, 0.0328, 0.9783], ["O", 0.2402, 0.9329, 0.5588], ["Si", 0.8763, 0.936, 0.8204], ["O", 0.0692, 0.6678, 0.8334], ["O", 0.7312, 0.219, 0.6499], ["Si", 0.1482, 0.6971, 0.9357], ["O", 0.7991, 0.968, 0.8588], ["O", 0.5165, 0.7919, 0.947], ["O", 0.4146, 0.9385, 0.6995], ["O", 0.811, 0.3709, 0.5428], ["O", 0.6916, 0.1518, 0.89], ["O", 0.884, 0.4009, 0.9779], ["O", 0.5285, 0.802, 0.8667], ["O", 0.4274, 0.6166, 0.8883], ["O", 0.5744, 0.1937, 0.9595], ["O", 0.5082, 0.7402, 0.5202], ["O", 0.1983, 0.0713, 0.8341], ["O", 0.5356, 0.3135, 0.8947], ["O", 0.5629, 0.1996, 0.6048], ["Si", 0.7749, 0.6318, 0.8921], ["Si", 0.2307, 0.2005, 0.8455], ["Si", 0.5725, 0.0965, 0.7944], ["O", 0.398, 0.533, 0.6604], ["Si", 0.72, 0.8891, 0.6805], ["Si", 0.9361, 0.6699, 0.8216], ["O", 0.7339, 0.9981, 0.7097], ["O", 0.5964, 0.8879, 0.6603], ["O", 0.481, 0.454, 0.4884], ["O", 0.9891, 0.0129, 0.8247], ["Si", 0.1709, 0.1251, 0.72], ["O", 0.3855, 0.3677, 0.9821], ["Si", 0.4058, 0.2915, 0.7963], ["O", 0.0353, 0.3327, 0.5418], ["O", 0.7369, 0.565, 0.6007], ["O", 0.4329, 0.2459, 0.5478], ["Si", 0.9579, 0.2671, 0.7276]]}, "definitions": "The barrier for holes is the channel's valence edge less the insulator's, and that for electrons is the insulator's conduction edge less the channel's. By our own rule, the glass's valence edge passes over one filled level for every 20 anions, which in oxides usually puts it 0.2 to 0.7 eV under the highest, and with nitrogen can put it further. Its conduction edge passes over up to as many empty levels that are spread over fewer than ten atoms.", "run_times": ["r²SCAN and HSE06 on the channel's crystal in our DFT code (8 atoms): 91 s on 16 vCPUs (AMD EPYC).", "melt, quench and vibrations of the glass with PET-MAD, 6 runs (117 atoms): 2,438 to 2,602 s each on 4 vCPUs (AMD EPYC).", "r²SCAN relaxation of the glass in our DFT code, 6 runs (117 atoms): 114 to 294 s each on 16 vCPUs (AMD EPYC, Intel Xeon).", "levels of the glass in our DFT code, once with HSE06 and twice with dielectric-dependent PBE0, 6 runs (117 atoms): 205 to 374 s each on 16 vCPUs (AMD EPYC, Intel Xeon).", "melt and quench of the insulator on the channel with PET-MAD, 10 runs (259 atoms): 709 to 1,507 s each on 16 vCPUs (AMD EPYC, Intel Xeon).", "r²SCAN relaxation of the stack in our DFT code, 10 runs (259 atoms): 212 to 640 s each on 16 vCPUs (AMD EPYC, Intel Xeon)."]}